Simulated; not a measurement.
{"formula": "LiAlSi2O6", "space_group": "C2/c", "property": "band gap under pressure", "method": {"name": "r²SCAN, from cells of slightly less and more volume with the shape and atoms relaxed, at 0 K", "program": "dft", "known_error": "In our tests of r²SCAN on nine mostly stiff crystals without moments, the gap's dE/d ln V was on average 1.0 eV from the measured one and its dE/dP 7 meV per GPa, though a soft crystal's error per GPa can be many times that."}, "notes": ["The remaining notes are on the crystal's structure and ground state.", "The gap in r²SCAN is typically 20 to 30% too narrow, by our tests."], "values": {"gap_slope_with_pressure_meV_per_GPa": 52.8, "gap_slope_with_log_volume_eV": -7.7, "least_direct_gap_slope_with_log_volume_eV": -8.17, "hydrostatic_bulk_modulus_GPa": 146}, "measured": ["The measured bulk modulus is 145 GPa, at room temperature, by resonant ultrasound spectroscopy, on a single crystal (Sondergeld et al., Journal of Geophysical Research, 2006).", "Crystals usually soften as they warm, so a modulus that is measured at room temperature tends to lie below the true one at 0 K.", "Measured: bulk modulus 138.3 GPa (low-pressure clinopyroxene C2/c, single crystal, single-crystal X-ray diffraction compression).", "Measured: bulk modulus 123.5 GPa (spodumene, single crystal, 298 K, adiabatic)."], "structure": {"cell": {"a": 9.495, "b": 8.388, "c": 5.221, "beta": 110.42}, "sites": [["Li", "4e", 0, 0.2284, 0.25], ["Al", "4e", 0, 0.5929, 0.25], ["Si", "8f", 0.2061, 0.0937, 0.7416], ["O", "8f", 0.1095, 0.4171, 0.1416], ["O", "8f", 0.1348, 0.2673, 0.6997], ["O", "8f", 0.1441, 0.0158, 0.4367]], "relaxed_in": "r²SCAN", "starting_structure": "a measured one from the Crystallography Open Database"}, "ground_state": {"method": "r²SCAN", "program": "dft", "energy_above_hull_meV_per_atom": 7, "band_gap_eV": 6.46, "magnetic_order": "none"}, "notes_on_the_results": {"notes": ["With 2% less and more volume (steps of 0.02 in ln V), and the shape and atoms relaxed, the pressure changes by +3.05 and −2.79 GPa, which is a bulk modulus of 146 GPa. Each 1% of volume changes a by 0.38%, b by 0.38% and c by 0.29%, and the angles too.", "The r²SCAN gap changes by +156 meV when squeezed and by −152 meV when stretched, so dE/d ln V is −7.70 eV and dE/dP is 52.8 meV per GPa.", "The least direct gap changes by +164 meV when squeezed and by −163 meV when stretched, so its dE/d ln V is −8.17 eV and its dE/dP is 56.0 meV per GPa."]}, "run_times": {"this_property": ["r²SCAN relaxation in a fixed cell, 9 runs (20 atoms, 224 k-points): from 10 s (2 steps) to 25 s (5 steps) on 16 vCPUs (AMD EPYC), summing to 2.8 min.", "r²SCAN single point with band energies, 3 runs (20 atoms, 48 k-points, bands at 34 k-points): 15 to 17 s each on 4 vCPUs (AMD EPYC), summing to 48 s.", "Together these used 48 vCPU-minutes."]}}